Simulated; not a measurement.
{"formula": "Ba8PdAu2In", "space_group": "P2/m", "property": "Bader charges", "method": {"name": "r²SCAN, with Bader's analysis of the density", "program": "our DFT code", "known_error": "In our tests on over 100 crystals, our DFT code's and VASP's mean charges of an element differed by 0.01 e in the median, and by about 0.3 e at most, in perchlorates, where our DFT code's match a calculation with all the electrons."}, "notes": ["Sites are numbered by element in the order of the structure's list, and are given only where an element's atoms differ by 0.05 e or more.", "A Bader charge is not an oxidation state: in a salt it's usually smaller, and in an alloy it also counts how the atoms share the space.", "Our own script averages the atoms' charges, and gives any maximum of the density on a bond between two like atoms of a non-metal or metalloid to those atoms.", "Electrons between the atoms, as in an electride, count as an atom's unless the density has a maximum there.", "The values leave out spin–orbit coupling."], "structure": {"cell": {"a": 7.728, "b": 9.943, "c": 7.894, "beta": 91.19}, "sites": [["Ba", "2m", 0.2741, 0, 0.6865], ["Ba", "2n", 0.2842, 0.5, 0.6675], ["Ba", "4o", 0.219, 0.2275, 0.1807], ["Pd", "1a", 0, 0, 0], ["Au", "2l", 0.5, 0.2453, 0.5], ["In", "1b", 0, 0.5, 0]], "relaxed_in": "r²SCAN", "starting_structure": "a calculated one from the Alexandria database"}, "values": {"mean_charges_e": {"Ba": 0.93, "Pd": -1.81, "Au": -1.78, "In": -2.1}, "charges_of_unlike_sites_e": {"Ba1": 0.77, "Ba2": 1.06, "Ba3": 0.96}, "mean_basin_volumes_Å3": {"Ba": 45.5, "Pd": 48.6, "Au": 57.5, "In": 79.3}}, "ground_state": {"method": "r²SCAN", "program": "our DFT code", "energy_above_hull_meV_per_atom": 65, "magnetic_order": "none"}, "run_times": {"this_property": ["Our DFT code, r²SCAN single point with Bader charges (12 atoms, 150 k-points): 49 s on 16 vCPUs (Intel Xeon)."]}}